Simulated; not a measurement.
{"formula": "Ca3AlP3", "space_group": "Pnma", "property": "point defect", "of": {"defect": "Mg on Al's site"}, "method": {"name": "HSE06 supercell at one k-point, with the atoms held where r²SCAN left them after a search in PBEsol, and corrected for its size", "program": "VASP 6.6.1, with our DFT code for the band gap and the permittivities, and pydefect 0.10.1 for the correction", "known_error": "Only two deep acceptors' levels were checked, which were 0.06 and 0.13 eV deeper than measured; it binds localised holes less deeply than our study in r²SCAN, by up to 2 eV in the widest gaps."}, "notes": ["Charges from +1 to −1 were calculated, in a supercell of 84 atoms whose images lie 12.0 Å apart. There, at one mean-value k-point, away from Γ, VASP relaxed nine defect structures with PBEsol, and then, with r²SCAN, the best at each charge that the defect held. A relaxation stops, often at its first step in the second functional, once it is predicted to gain under 4 meV more in the first or 8 meV in the second, and that gain is counted. One that runs out of steps may have up to 50 meV left. The size correction (after Kumagai and Oba) uses a static permittivity of 15.0 to 16.9 by axis.", "Only the nearest neighbours are listed, so longer bonds may be left out.", "The remaining notes are on the crystal's structure and ground state.", "The gap in r²SCAN is typically 20 to 30% too narrow, by our tests."], "caution": "The crystal's structure or ground state is in some doubt; see the notes after the results.", "values": {"host_band_gap_eV": 1.56, "stable_charges": [0, -1], "further_charges_may_be_stable": true, "transition_levels": [{"charges": "0/-1", "above_valence_band_eV": 0.09, "below_conduction_band_eV": 1.47}]}, "structure": {"cell": {"a": 11.985, "b": 4.072, "c": 13.081}, "sites": [["Ca", "4c", 0.0716, 0.25, 0.1043], ["Ca", "4c", 0.2732, 0.25, 0.2902], ["Ca", "4c", 0.3548, 0.25, 0.001], ["Al", "4c", 0.0568, 0.25, 0.7027], ["P", "4c", 0.0414, 0.25, 0.3506], ["P", "4c", 0.0976, 0.25, 0.8822], ["P", "4c", 0.24, 0.25, 0.6271]], "relaxed_in": "r²SCAN", "starting_structure": "a calculated one from the Alexandria database"}, "ground_state": {"method": "r²SCAN", "program": "our DFT code", "energy_above_hull_meV_per_atom": 0, "magnetic_order": "none"}, "notes_on_the_results": {"notes": ["VASP then ran HSE06 on three of the defect's structures and on the perfect cell, with the atoms held. Those are the states that were stable in r²SCAN or might become so, and the hybrid hasn't tested any other charge. The valence-band top is the perfect cell's highest level, moved by r²SCAN's step from its k-point to the true top, and the gap of 1.6 eV is HSE06's by our DFT code.", "As the Fermi level rises through the gap, the defect's charge goes from 0 to −1. (0/−1) lies 0.09 eV above the valence-band top and 1.47 eV below the conduction-band bottom. No positive state was found to be stable in the gap (but no starting structure put a second hole into the first one's distortion).", "Counting from the valence-band top, the study from r²SCAN's energies, in the same gap, has (0/−1) at 0.25 eV. That study's energy at a charge of 0 isn't plain r²SCAN's, whose self-interaction tends to spread a carrier. The trapped hole's energy is taken from its orbital, as calculated in the same structure without that carrier.", "At a charge of −1, it has 4 P at 2.55 to 2.58 Å, where Al had 4 P at 2.40 to 2.45 Å. At a charge of 0, with one unpaired electron and 69% of the atoms' spin on three P, it has 4 P at 2.54 to 2.61 Å, where Al had 4 P at 2.40 to 2.45 Å.", "The remaining notes are on the crystal's structure and ground state.", "Learned potentials relaxed some other structures of this formula and put them higher, and DFT didn't calculate them, so one may still be lower."]}, "run_times": {"this_property": ["Our DFT code, r²SCAN single point (28 atoms, 20 k-points): 18 s on 4 vCPUs (AMD EPYC).", "Our DFT code, HSE06 single point (28 atoms, 24 k-points): 2.5 min on 32 vCPUs (AMD EPYC).", "Our DFT code, r²SCAN single point with band energies (28 atoms, 32 k-points, bands at 4 k-points): 25 s on 4 vCPUs (AMD EPYC).", "Our DFT code, r²SCAN DFPT Γ-point phonons, permittivity and Born charges with their ground state (28 atoms, 40 k-points, further k-points of its own for the field's response): 2.8 min on 16 vCPUs (AMD EPYC).", "pydefect, finite-size charge corrections, 18 runs: 2 to 5 s each on 4 vCPUs (AMD EPYC), summing to 48 s.", "Its runs, timed or not, include those on the perfect crystal, and the semilocal search for the defect's structures."]}}